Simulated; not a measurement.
{"formula": "LaO(OH)", "space_group": "P2_1/m", "property": "effective masses", "method": {"name": "r²SCAN without spin–orbit coupling or phonons, as the bare bands' conductivity masses, averaged over each edge's carriers at 300 K", "program": "The DFT code and BoltzTraP2 26.3.1", "known_error": "We have no test on bands as narrow as its holes', whose masses depend strongly on the functional, and whose real carriers often hop as small polarons, while in our tests the electrons' masses of 12 semiconductors were 8% off HSE06's."}, "notes": ["A carrier's mass is the harmonic mean over directions.", "The distance to the next band is the least at one k-point, among the states within 0.1 eV of the edge.", "Coordinates of k are in the reciprocal axes of the conventional cell.", "The remaining notes are on the crystal's structure and ground state.", "The gap in r²SCAN is typically 20 to 30% too narrow, by our tests."], "values": {"electron_mass_mₑ": 0.59, "electron_masses_by_direction_mₑ": {"along b": 0.48, "at 16° from a": 0.61, "at 16° from the normal to the ab plane": 0.75}, "electron_density_of_states_mass_mₑ": 0.58, "effective_density_of_conduction_states_at_300_K_per_cm3": 1.1e+19, "conduction_bottom_at": "Γ", "distance_to_the_next_conduction_band_eV": 0.5, "hole_mass_mₑ": 3.2, "hole_masses_by_direction_mₑ": {"at 8° from a": 3.0, "along b": 3.2, "at 8° from the normal to the ab plane": 3.4}, "hole_density_of_states_mass_mₑ": 3.2, "effective_density_of_valence_states_at_300_K_per_cm3": 1.5e+20, "valence_top_at": "zone-boundary point k = (0, 0, 0.5)", "distance_to_the_next_valence_band_eV": 0.25}, "structure": {"cell": {"a": 4.449, "b": 3.943, "c": 6.426, "beta": 107.35}, "sites": [["La", "2e", 0.1697, 0.25, 0.3072], ["O", "2e", 0.7403, 0.25, 0.4623], ["O", "2e", 0.7422, 0.25, 0.9399], ["H", "2e", 0.5218, 0.25, 0.9297]], "relaxed_in": "r²SCAN", "starting_structure": "a calculated one from the Materials Project"}, "ground_state": {"method": "r²SCAN", "program": "dft", "energy_above_hull_meV_per_atom": 0, "magnetic_order": "none"}, "run_times": {"this_property": ["r²SCAN single point with band energies, 2 runs (8 atoms, 80 k-points): 8 s (bands at 144 k-points) and 10 s (bands at 213 k-points) on 4 vCPUs (AMD EPYC).", "r²SCAN single point with band energies, 3 runs (8 atoms, 80 k-points): from 5 s to 7 s (both of those: bands at 320 k-points) on 16 vCPUs (AMD EPYC), summing to 18 s.", "BoltzTraP2, band interpolation and Boltzmann transport (8 atoms, 3 bands, 615 irreducible k-points): 12 s on 4 vCPUs (AMD EPYC).", "Together these used 6.8 vCPU-minutes."]}}